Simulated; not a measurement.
{"formula": "SrAuF4", "space_group": "I4/mcm", "property": "band gap", "method": {"name": "HSE06, without phonons or spin–orbit coupling, but for the values that name the coupling", "program": "dft", "known_error": "We have no test on such magnets, and in our tests on 44 magnetic insulators of 3d metals HSE06 missed the measured gap by 0.7 eV on average."}, "notes": ["Whether the gap is direct is judged in the zone of the magnetic cell, which is twice as large as the crystal's primitive cell and folds its bands.", "That is with the moments along c, and is only an estimate, since a magnet's band edges may be other states in the two methods.", "The remaining notes are on the crystal's structure and ground state.", "r²SCAN can choose the wrong magnetic order, or give one to a crystal that really has none."], "structure": {"cell": {"a": 5.825, "c": 11.212}, "sites": [["Sr", "4a", 0, 0, 0.25], ["Au", "4d", 0, 0.5, 0], ["F", "16l", 0.181, 0.681, 0.1336]], "relaxed_in": "r²SCAN", "starting_structure": "a calculated one from the Alexandria database"}, "values": {"band_gap_eV": 3.06, "gap_type": "indirect", "least_direct_gap_eV": 3.11, "band_gap_with_spin_orbit_eV": 2.95, "sizes_of_the_largest_moments_within_atomic_spheres_μB": {"Au": 0.61}}, "ground_state": {"method": "r²SCAN", "program": "dft", "energy_above_hull_meV_per_atom": 56, "band_gap_eV": 1.49, "band_gap_with_spin_orbit_eV": 1.39, "magnetic_order": "antiferromagnetic"}, "notes_on_the_results": {"notes": ["The gap with spin–orbit coupling is HSE06's, less the 0.11 eV that the coupling takes from the gap in r²SCAN on this structure."]}, "run_times": {"this_property": ["HSE06 single point with band energies (24 atoms, 18 k-points, bands at 6 k-points, spin-polarised): 37 s on 16 vCPUs (AMD EPYC)."]}}